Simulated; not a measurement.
{"formula": "LaAu", "space_group": "Pnma", "property": "relaxed structure and ground state", "method": {"name": "r²SCAN+rVV10", "program": "dft", "spin_orbit_shift_from": {"band gap": "r²SCAN+rVV10+SOC", "formation energy": "r²SCAN+rVV10+SOC"}, "in_general": "The crystal is relaxed with density functional theory in a plane-wave PAW code, using r²SCAN+rVV10, with spin. That is r²SCAN, a meta-GGA functional, with the nonlocal rVV10 term for dispersion forces. DFT starts from a learned potential's guess (PET-MAD or PET-OMat) where that lies near the starting structure, and from the starting structure too where the guess goes far. A few collinear magnetic orders are tried wherever a moment survives, and the relaxation keeps the starting symmetry unless such an order lowers it. All this is at 0 K, for perfectly ordered crystals, without zero-point energy, spin–orbit coupling or a Hubbard U."}, "structure": {"cell": {"a": 7.59, "b": 4.841, "c": 5.905}, "sites": [["La", "4c", 0.1865, 0.25, 0.1451], ["Au", "4c", 0.0405, 0.25, 0.6501]], "relaxed_in": "r²SCAN+rVV10", "starting_structure": "a calculated one from the Materials Project", "before_relaxation": {"space_group": "Pnma", "cell": {"a": 7.651, "b": 4.894, "c": 5.885}, "sites": [["La", "4c", 0.1878, 0.25, 0.147], ["Au", "4c", 0.0399, 0.25, 0.6513]]}}, "values": {"volume_Å3_per_atom": 27.12, "density_g_per_cm3": 10.28, "formation_energy_eV_per_atom": -0.866, "cohesive_energy_eV_per_atom": 4.89, "band_gap_eV": 0.0, "formation_energy_with_spin_orbit_eV_per_atom": -0.893, "band_gap_with_spin_orbit_eV": 0.0, "magnetic_order": "none"}, "notes_on_the_results": {"notes": ["Relaxed LaAu: space group Pnma, 8 atoms in the primitive cell, 27.12 Å³ per atom, 10.28 g/cm³", "Neighbours: La has 7 Au at 3.13 to 3.21 Å and 8 La (4 at 3.94, 2 at 3.99 and 2 at 4.10 Å). Au has 2 Au at 3.06 Å and 7 La at 3.13 to 3.21 Å.", "Formation energy: −0.866 eV per atom, from double hcp La (space group P6_3/mmc) and fcc Au (space group Fm-3m).", "Magnetism: no moments. No lower state came from starting with parallel or opposed spins.", "Band gap (r²SCAN+rVV10): none, so it is a metal. The density of states at the Fermi level, averaged over about 0.1 eV, is 0.70 per eV per atom.", "Band gap in r²SCAN+rVV10, with spin–orbit coupling: none, as the last band that the electrons could fill and the next overlap by at least 0.21 eV. Without it there is none, as they overlap by at least 0.28 eV. The two overlaps come from different k-points, so a change in them needn't all be the coupling's. With as many states at the Fermi level as this crystal has, a slight overlap doesn't mean that it is near a gap. The coupling lowers the density of states at the Fermi level by 0.06 per eV per atom, to 0.64.", "In r²SCAN+rVV10 the coupling lowers the formation energy by 0.027 eV per atom, to −0.893."]}, "run_times": {"this_calculation": ["r²SCAN+rVV10 single point, 9 runs (8 atoms): from 16 s (144 k-points, light settings) to 40 s (144 k-points, spin-polarised, light settings) on 4 vCPUs, summing to 4.0 min.", "r²SCAN+rVV10 single point, 3 runs (spin-polarised, light settings): from 10 s (8 atoms, 144 k-points) to 25 s (16 atoms, 105 k-points) on 16 vCPUs, summing to 49 s.", "r²SCAN+rVV10 relaxation (8 atoms, 180 k-points, 7 steps): 14 s on 16 vCPUs (Intel Xeon).", "r²SCAN+rVV10 single point with band energies (8 atoms, 200 k-points, bands at 180 k-points): 8 s on 16 vCPUs (AMD EPYC).", "r²SCAN+rVV10 single point with density of states (8 atoms, 108 k-points, 864-point k-mesh for the density of states): 14 s on 16 vCPUs (Intel Xeon).", "r²SCAN+rVV10+SOC single point with density of states (8 atoms, 108 k-points, 864-point k-mesh for the density of states): 1.7 min on 16 vCPUs (AMD EPYC).", "r²SCAN+rVV10+SOC single point with band energies (8 atoms, 108 k-points, bands at 16 k-points): 35 s on 16 vCPUs (Intel Xeon).", "Together these used 75 vCPU-minutes."]}}